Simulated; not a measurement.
{"formula": "Zr(SeO3)2", "space_group": "P2_1/c", "property": "surface energy and band edges", "of": {"face": "(0 1 0)", "termination": "O, with O at 1.53 Å beneath it as cut"}, "method": {"name": "r²SCAN on a slab, with HSE06 for the band edges that are marked so", "program": "dft", "known_error": "In our tests on ten faces, ionisation energies were on average 0.4 eV off in HSE06 and 0.8 in r²SCAN, and up to 1.1 and 1.7 too low (MgO), and seven faces' affinities 0.3 and 0.4 eV off on average, and up to 0.9 and 1.2; the surface energy is untested."}, "notes": ["The cut isn't flat, but goes round some atoms.", "The cut breaks 6.1 Zr–O (2.06 Å) bonds per nm², for the two new faces together.", "The slab is bare and stoichiometric. A learned potential (PET-OMat) chose its cut and starting positions, from which r²SCAN relaxed it, with its middle held. A reconstruction may have been missed.", "The remaining notes are on the crystal's structure and ground state.", "The gap in r²SCAN is typically 20 to 30% too narrow, by our tests."], "caution": "Some of these results are doubtful; see the notes after them.", "structure": {"cell": {"a": 5.002, "b": 8.705, "c": 7.029, "beta": 110.5}, "sites": [["Zr", "2a", 0, 0, 0], ["Se", "4e", 0.349, 0.1318, 0.662], ["O", "4e", 0.108, 0.0411, 0.7421], ["O", "4e", 0.2375, 0.1832, 0.156], ["O", "4e", 0.3604, 0.641, 0.6215]], "relaxed_in": "r²SCAN", "starting_structure": "a guess, made by putting other elements into another crystal's structure, and relaxing or resizing it with learned potentials", "slab": {"atoms": 54, "thickness_A": 26.1, "surface_cell": {"a": 5.0, "b": 7.06, "gamma": 68.9}}}, "values": {"surface_energy_J_per_m2": 0.36, "ionisation_energy_eV": 7.09, "electron_affinity_eV": 2.76, "ionisation_energy_hse06_eV": 7.68, "electron_affinity_hse06_eV": 2.35, "gap_at_face_eV": 4.33, "tensile_surface_stress_averaged_over_directions_N_per_m": -0.1, "outer_atoms_move_out_from_slab_middle_A": {"O": -1.16}}, "ground_state": {"method": "r²SCAN", "program": "dft", "energy_above_hull_meV_per_atom": 0, "magnetic_order": "none"}, "notes_on_the_results": {"notes": ["Relaxing moves O atoms by up to 3.1 Å, so the values are of a face that has rearranged, and may no longer end as it was cut."]}, "run_times": {"this_property": ["The learned potential PET-OMat, first guess at the structure, which DFT may not use (18 atoms): 9 s on 4 vCPUs (Intel Xeon).", "The learned potential PET-OMat, screening and relaxations of candidate slabs, 4 runs: from 2.0 min (at most 128 atoms, 1 face) to 19 min (at most 128 atoms, 12 faces) on 16 vCPUs (AMD EPYC), summing to 30 min.", "r²SCAN relaxation in a fixed cell, 6 runs (cell with vacuum): from 29 s (36 atoms, 8 k-points, 7 steps) to 40 s (54 atoms, 12 k-points, 8 steps) on 16 vCPUs (AMD EPYC), summing to 3.5 min.", "r²SCAN single point, 7 runs (cell with vacuum): from 10 s (36 atoms, 6 k-points) to 23 s (54 atoms, 12 k-points) on 16 vCPUs (AMD EPYC), summing to 2.0 min.", "r²SCAN single point, 5 runs: from 10 s (18 atoms, 36 k-points) to 30 s (36 atoms, 6 k-points, cell with vacuum) on 4 vCPUs (AMD EPYC), summing to 90 s.", "r²SCAN single point with band energies, 3 runs (54 atoms, cell with vacuum): from 35 s (8 k-points, bands at 22 k-points) to 66 s (12 k-points, bands at 29 k-points) on 16 vCPUs (AMD EPYC), summing to 2.8 min.", "r²SCAN single point with band energies (18 atoms, 24 k-points, bands at 1 k-point): 7 s on 4 vCPUs (AMD EPYC).", "HSE06 single point with band energies (18 atoms, 24 k-points, bands at 4 k-points): 18 s on 16 vCPUs (AMD EPYC).", "HSE06 single point, 3 runs (36 atoms, 6 k-points, cell with vacuum): 35 to 70 s each on 16 vCPUs (AMD EPYC), summing to 2.7 min.", "Together these used 11 vCPU-hours.", "These runs were for 3 cuts of its faces together."]}}